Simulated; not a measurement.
{"formula": "CePO4", "space_group": "P2_1/c", "property": "the thermal expansion, the Grüneisen parameter, and the volume and bulk modulus when warm", "method": {"name": "quasi-harmonic phonons, starting from the crystal as relaxed in r²SCAN+U (U = 1 eV on Ce)", "program": "The DFT code; the learned potential PET-OMat", "settings": {"functional": "r2SCAN+U", "axes": false}, "run_in": "r²SCAN+U", "by_quantity": ["bulk modulus: r²SCAN+U, Reuss's bound at 300 K", "Grüneisen parameter: r²SCAN+U, quasi-harmonic to first order, at 300 K", "heat capacity: r²SCAN+U, quasi-harmonic to first order, at constant pressure, with the electrons' part, if any, at 300 K", "linear thermal expansion: r²SCAN+U, quasi-harmonic to first order, at 300 K; a mean over directions", "mean linear thermal expansion: r²SCAN+U, quasi-harmonic to first order; a mean over directions"], "in_general": "Phonons at a few wavevectors are calculated with the crystal pulled and pushed, after relaxing it in the chosen functional. Grüneisen's relation gives the expansion, at the volume of 0 K. Further anharmonicity and magnetic disorder are left out. For 50 simple crystals at 300 K, PBEsol and r²SCAN were typically 5–10% off measurement, and one time in ten a quarter off (Adachi, 2009; Corruccini and Gniewek, 1961; others). The DFT code gives the forces and stresses. Our own scripts take the compliance and the phonons by finite differences, and sum over the modes. Learned potentials, on structures that they relaxed, usually guide the choice of wavevectors and swelling.", "caveats": ["Learned potentials only chose its wavevectors and screened its stability.", "This first-order formula was chosen here over the full quasi-harmonic one because it matched measured expansions better, and this crystal may have been among those compared."]}, "structure": {"cell": {"a": 6.478, "b": 7.049, "c": 8.223, "beta": 126.26}, "sites": [["Ce", "4e", 0.1841, 0.1594, 0.2846], ["P", "4e", 0.3069, 0.6632, 0.1946], ["O", "4e", 0.1158, 0.6691, 0.6174], ["O", "4e", 0.1926, 0.5065, 0.2495], ["O", "4e", 0.3318, 0.6058, 0.0261], ["O", "4e", 0.4186, 0.2141, 0.1284]], "relaxed_in": "r²SCAN+U (U = 1 eV on Ce)", "starting_structure": "a measured one from the Crystallography Open Database"}, "values": {"mean_linear_thermal_expansion_at_300_K_by_r²SCAN+U_in_10⁻⁶/K": 7.7, "mean_linear_thermal_expansion_from_300_to_1000_K_by_r²SCAN+U_in_10⁻⁶/K": 8.7, "mean_Grüneisen_parameter_at_300_K_by_r²SCAN+U": 1.18, "thermal_pressure_coefficient_at_300_K_by_r²SCAN+U_in_MPa/K": 2.61, "Reuss_bulk_modulus_at_300_K_by_r²SCAN+U_in_GPa": "110.5 (and 116.5 at 0 K without vibrations)", "heat_capacity_at_constant_pressure_at_300_K_by_r²SCAN+U_in_J/(K·mol_of_atoms)": 17.1, "volume_at_300_K_with_vibrations_by_r²SCAN+U_in_Å³_per_atom": "12.75 (and 12.62 without them)", "mean_linear_thermal_expansion_at_300_K_in_the_full_quasi-harmonic_approximation_by_r²SCAN+U_in_10⁻⁶/K": 8.0, "share_of_the_positive_part_of_the_expansion_at_300_K_that_modes_with_a_negative_Grüneisen_parameter_cancel_by_r²SCAN+U_in_%": 1}, "notes_on_the_results": {"notes": ["Thermal expansion, quasi-harmonic to first order, in the DFT code with r²SCAN+U. The phonons are frozen waves at 4 special wavevectors, in supercells of up to 48 atoms, with the crystal pulled and pushed by up to 0.8%. As a check, a set that samples the zone more coarsely (one special wavevector, in a supercell of 48 atoms) gives a mean coefficient of 7.6 × 10⁻⁶/K and a mean Grüneisen parameter of 1.17. Both sets were chosen by the learned potential PET-OMat, which gives 9.7 × 10⁻⁶/K for the mean coefficient, on a structure that the potential relaxed and DFT didn't.", "At 300 K the mean linear coefficient is 7.7 × 10⁻⁶/K. The mean coefficient is 4.3 at 100 K, 6.7 at 200 K, 8.2 at 400 K, 8.6 at 500 K, 8.9 at 700 K, 9.2 at 1000 K and 9.3 at 1300 K, and averages 8.7 from 300 to 1000 K. The modes and the stiffness are kept as at 0 K, so a real crystal's coefficient usually rises further when hot.", "At 300 K the coefficient is the mean Grüneisen parameter, 1.18, times the heat capacity, 2.22 J/(K cm³), over three times the bulk modulus, 113.0 GPa by Reuss's bound, all at the volume that zero-point motion gives at 0 K. The first two multiply to the thermal pressure coefficient, by which the pressure rises at fixed volume: 2.61 MPa/K. The full quasi-harmonic approximation, which lets the crystal soften as it swells and here, as a simplification, takes each frequency as a straight line in the strain, gives 8.0 × 10⁻⁶/K, and in insulators tends to overshoot.", "The lowest third of the modes, at 143 cm⁻¹ on average and with 46% of their kinetic energy on Ce, have a Grüneisen parameter of 1.50, and add 4.6 × 10⁻⁶/K to the mean coefficient. For the middle third (357 cm⁻¹, 85% on O) those are 1.08 and 2.7, and for the highest (875 cm⁻¹, 71% on O) 0.41 and 0.4. In the coarser set of wavevectors the parameters differ from these by up to 0.09, and the frequencies by up to 2%. Modes with a negative Grüneisen parameter cancel 1% of what the rest adds. In the coarser set that share is 1%.", "Zero-point motion changes the static crystal's volume by +0.63%, and warming to 300 K by a further +0.44%, which makes 12.75 Å³ per atom. That takes the bulk modulus from the static crystal's 116.5 GPa to 110.5. The heat capacity at 300 K is 17.0 J/(K·mol of atoms) at constant volume, and 17.1 at constant pressure.", "The calculated modes' frequencies follow, in cm⁻¹ at the volume of 0 K, with each one's Grüneisen parameter under an even pressure in brackets. At q = (0, 1/2, 0), which stands for 25.0% of the zone: 2 × 60 (−0.02), 2 × 72 (1.54), 2 × 98 (0.23), 2 × 116 (1.24), 2 × 118 (2.54), 2 × 128 (1.47), 2 × 138 (0.21), 2 × 160 (1.68), 2 × 169 (1.71), 2 × 181 (1.70), 2 × 193 (1.84), 2 × 210 (2.52), 2 × 218 (2.06), 2 × 231 (1.07), 2 × 246 (1.60), 2 × 253 (1.89), 2 × 267 (1.14), 2 × 281 (1.50), 2 × 382 (0.62), 2 × 400 (0.77), 2 × 470 (0.43), 2 × 492 (0.52), 2 × 539 (0.18), 2 × 544 (0.30), 2 × 555 (0.33), 2 × 570 (0.38), 2 × 607 (0.25), 2 × 616 (0.29), 2 × 953 (0.47), 2 × 956 (0.49), 2 × 987 (0.44), 2 × 1019 (0.63), 2 × 1033 (0.58), 2 × 1039 (0.47), 2 × 1063 (0.51), 2 × 1089 (0.49). At q = (0, 1/2, 1/2), which stands for 25.0% of the zone: 2 × 66 (−1.01), 2 × 90 (3.33), 2 × 94 (1.68), 2 × 111 (1.61), 2 × 127 (1.10), 2 × 130 (2.03), 2 × 149 (1.05), 2 × 159 (1.03), 2 × 181 (0.72), 2 × 195 (1.50), 2 × 203 (2.73), 2 × 206 (1.54), 2 × 217 (1.28), 2 × 228 (1.79), 2 × 232 (1.95), 2 × 250 (1.71), 2 × 258 (1.41), 2 × 275 (1.75), 2 × 388 (0.74), 2 × 394 (0.57), 2 × 474 (0.51), 2 × 488 (0.43), 2 × 534 (0.19), 2 × 538 (0.22), 2 × 566 (0.41), 2 × 570 (0.40), 2 × 610 (0.28), 2 × 614 (0.27), 2 × 951 (0.46), 2 × 956 (0.50), 2 × 988 (0.49), 2 × 992 (0.49), 2 × 1032 (0.52), 2 × 1047 (0.55), 2 × 1081 (0.55), 2 × 1086 (0.52). At q = (1/2, 1/2, 1/2), which stands for 25.0% of the zone: 2 × 81 (1.10), 2 × 97 (2.08), 2 × 106 (2.22), 2 × 110 (1.57), 2 × 133 (0.78), 2 × 138 (−0.25), 2 × 154 (1.82), 2 × 158 (1.43), 2 × 181 (1.96), 2 × 186 (1.94), 2 × 201 (1.29), 2 × 206 (2.69), 2 × 223 (1.58), 2 × 230 (1.24), 2 × 239 (1.54), 2 × 241 (1.49), 2 × 282 (1.40), 2 × 288 (1.14), 2 × 378 (0.57), 2 × 396 (0.71), 2 × 463 (0.53), 2 × 463 (0.48), 2 × 537 (0.17), 2 × 540 (0.16), 2 × 551 (0.40), 2 × 567 (0.37), 2 × 628 (0.36), 2 × 633 (0.31), 2 × 952 (0.47), 2 × 955 (0.49), 2 × 991 (0.44), 2 × 1004 (0.46), 2 × 1020 (0.59), 2 × 1031 (0.63), 2 × 1062 (0.54), 2 × 1122 (0.44). At q = (1/2, 1/2, 0), which stands for 25.0% of the zone: 2 × 89 (2.87), 2 × 96 (2.63), 2 × 109 (1.56), 2 × 116 (1.66), 2 × 130 (1.55), 2 × 143 (1.19), 2 × 159 (1.42), 2 × 165 (1.07), 2 × 169 (1.13), 2 × 193 (1.18), 2 × 200 (1.30), 2 × 205 (1.77), 2 × 215 (1.88), 2 × 232 (1.73), 2 × 248 (1.06), 2 × 259 (2.02), 2 × 268 (1.53), 2 × 287 (1.21), 2 × 385 (0.76), 2 × 394 (0.59), 2 × 450 (0.44), 2 × 470 (0.49), 2 × 532 (0.19), 2 × 541 (0.20), 2 × 557 (0.35), 2 × 564 (0.37), 2 × 621 (0.30), 2 × 633 (0.33), 2 × 950 (0.46), 2 × 956 (0.50), 2 × 983 (0.43), 2 × 997 (0.56), 2 × 1017 (0.53), 2 × 1044 (0.59), 2 × 1067 (0.53), 2 × 1125 (0.47). Here q is in the reciprocal axes of the conventional cell.", "In DFT the crystal is stable at the wavevectors that were calculated, near the volume that zero-point motion gives it, and hasn't been tested elsewhere. It is stable throughout the zone in the learned potential PET-OMat, on a structure that the potential relaxed and DFT didn't. Left out are defects, melting and other changes of phase, and any anharmonicity beyond the modes' shift with strain. The spins keep their order at 0 K, so what its loss does to the volume, which makes Invar and other magnets shrink, is left out too."]}, "run_times": {"this_calculation": ["The learned potential PET-OMat, relaxation, and quasi-harmonic phonons in supercells (24-atom unit cell): 2.0 min on 4 vCPUs (Intel Xeon).", "r²SCAN+U single point, 188 runs (spin-polarised): from 47 s (24 atoms, 90 k-points) to 19 min (48 atoms, 48 k-points) on 16 vCPUs, summing to 24 h.", "r²SCAN+U single point, 4 runs (48 atoms, 45 k-points, spin-polarised): 4.8 to 17 min each on 32 vCPUs, summing to 46 min.", "Together these used 414 vCPU-hours."]}}